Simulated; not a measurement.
{"formula": "KBa2Ga2F11", "space_group": "I4/mmm", "property": "refractive index and optical absorption", "method": {"name": "r²SCAN by independent particles, moved to HSE06's gap, without excitons, local fields, phonons or spin–orbit coupling", "program": "dft", "known_error": "In our tests on 54 crystals with direct gaps over 1.2 eV, it missed the refractive index measured below the gap by 3% on average, while Abbe numbers were about a quarter too high, and absorption near the edge was often only half the measured."}, "notes": ["The onsets rest on HSE06's gap, which is too narrow in such halides, and leave out excitons, which lower a real edge and so take back part of that error. In our tests on five, that gap lay from 1.5 eV under the measured edge of absorption to 0.3 above it.", "The remaining notes are on the crystal's structure and ground state.", "The gap of a halide in r²SCAN is typically 25 to 35% too narrow, by our tests."], "values": {"refractive_index_at_long_wavelengths": 1.45, "electronic_permittivity": 2.09, "refractive_index_at_589_nm": 1.45, "birefringence_at_long_wavelengths": 0.004, "birefringence_at_589_nm": 0.004, "abbe_number": 99, "onset_of_direct_absorption_at_1_per_μm_eV": 8.89, "onset_above_band_gap_eV": 0.17, "onset_of_direct_absorption_at_10_per_μm_eV": 9.45, "direct_absorption_at_589_nm_per_μm": 0, "efficiency_of_an_ideal_solar_cell_0.5_μm_thick_by_direct_absorption_percent": 0.0}, "structure": {"cell": {"a": 5.84, "c": 15.295}, "sites": [["K", "2a", 0, 0, 0], ["Ba", "4d", 0, 0.5, 0.25], ["Ga", "4e", 0, 0, 0.3785], ["F", "2b", 0, 0, 0.5], ["F", "4e", 0, 0, 0.2525], ["F", "16m", 0.228, 0.228, 0.3708]], "relaxed_in": "r²SCAN", "starting_structure": "a calculated one, made by putting other elements into a structure from the Materials Project or the Crystallography Open Database and relaxing it with the learned potential PET-OMat"}, "ground_state": {"method": "r²SCAN", "program": "dft", "energy_above_hull_meV_per_atom": 11, "magnetic_order": "none"}, "notes_on_the_results": {"notes": ["Every transition is moved up by 1.38 eV, which makes the least direct gap 8.72 eV, as in HSE06. That is also its band gap, to within 0.02 eV.", "The transition across r²SCAN's least direct gap, at Γ, is forbidden or nearly so: its Kane energy 2|p|²/m is under 0.01 eV. The first transition at that point whose mean Kane energy is 1 eV or more lies 0.16 eV higher.", "Some polarisation reaches 1 per μm at 8.87 eV, and at 9.05 eV all of them do, a spread of 0.18 eV. By axis, it is first reached at 8.87 eV across c and 9.05 eV along c.", "Up to 16 eV, the mean ε₂, smoothed by 0.1 eV, has peaks of 2.2 at 12.2 eV and 1.5 at 14.7 eV."]}, "run_times": {"this_property": ["HSE06 single point with band energies (16 atoms, 32 k-points, bands at 2 k-points): 17 s on 16 vCPUs (AMD EPYC).", "r²SCAN single point with independent-particle optics (16 atoms, 75 k-points, 138 bands, k·p interpolation between the k-points): 34 s on 4 vCPUs (AMD EPYC).", "r²SCAN single point with independent-particle optics (16 atoms, 75 k-points, 1 k-point for the optics, 50 empty bands): 10 s on 4 vCPUs (AMD EPYC).", "Together these used 7.5 vCPU-minutes."]}}